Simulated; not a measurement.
{"formula": "Ba3Rh2RuO9", "space_group": "R3m", "property": "relaxed structure and formation energy", "method": {"name": "r²SCAN", "program": "dft", "known_error": "On oxides and halides in our tests, it missed measured formation enthalpies by 0.07 eV per atom and volumes by 1% on average. Its competing phases and elements may have used any of our builds. Put on one zero, their energies agreed within 0.13 meV per atom in nine of ten, but about one magnetic run in fifty ended in another state."}, "notes": ["The hull is built from a list of measured and predicted phases of these elements, in the same method. Most of those were relaxed by a learned potential and then loosely by DFT, which in a few left the potential's cell as it was.", "In our tests the cohesive energies of 22 transition metals missed by 0.4 eV per atom on average, and a compound carries its elements' errors in proportion.", "A label such as Ba1 counts that element's sites, in the structure's order.", "The formation energy is relative to bcc Ba, fcc Rh, hcp Ru and O₂ molecules.", "Our list of phases has no other structure of this formula, so none was compared.", "The calculation leaves out spin–orbit coupling, which is strong on Ru, and can change or remove the moments, and with them the order and any gap.", "r²SCAN can choose the wrong magnetic order, or give one to a crystal that really has none."], "caution": "Some of these results are doubtful; see the notes after them.", "structure": {"cell": {"a": 5.762, "c": 21.682}, "sites": [["Ba", "3a", 0, 0, 0], ["Ba", "3a", 0, 0, 0.2146], ["Ba", "3a", 0, 0, 0.4362], ["Rh", "3a", 0, 0, 0.7189], ["Rh", "3a", 0, 0, 0.835], ["Ru", "3a", 0, 0, 0.6018], ["O", "9b", 0.1567, 0.8433, 0.7776], ["O", "9b", 0.1636, 0.8364, 0.5535], ["O", "9b", 0.1779, 0.8221, 0.3258]], "relaxed_in": "r²SCAN", "before_relaxation": {"source": "a guess, made by putting other elements into another crystal's structure, and relaxing or resizing it with learned potentials", "space_group": "R3m", "cell": {"a": 5.749, "c": 21.692}, "sites": [["Ba", "3a", 0, 0, 0], ["Ba", "3a", 0, 0, 0.2149], ["Ba", "3a", 0, 0, 0.437], ["Rh", "3a", 0, 0, 0.717], ["Rh", "3a", 0, 0, 0.837], ["Ru", "3a", 0, 0, 0.6031], ["O", "9b", 0.153, 0.847, 0.7777], ["O", "9b", 0.1624, 0.8376, 0.5534], ["O", "9b", 0.176, 0.824, 0.3255]]}}, "values": {"formation_energy_eV_per_atom": -1.954, "energy_above_hull_meV_per_atom": 0, "cohesive_energy_eV_per_atom": 5.21, "band_gap_eV": 0.09, "gap_is_direct": false, "least_direct_gap_eV": 0.23, "density_g_per_cm3": 6.9, "volume_Å3_per_atom": 13.85, "magnetic_order": "ferromagnetic", "kind_of_order_is_decided_in_this_method": false, "net_moment_μB_per_formula_unit": 2.0, "dimensions_of_bonding": 3, "is_polar": true, "nearest_neighbours_Å": {"Ru–O": 1.94, "Rh–O": 2.0, "Ba–O": 2.86}, "neighbours": {"Ba1 and Ba3": "12 O at 2.89 to 3.02 Å [BaO₁₂ anticuboctahedron]", "Ba2": "12 O (3 at 2.86, 6 at 2.88 and 3 at 2.99 Å) [BaO₁₂ cuboctahedron]", "Rh1": "6 O at 2.02 Å, 1 Rh at 2.52 Å and 1 Ru at 2.54 Å [RhO₆ octahedron, angles 83 to 96°]", "Rh2": "6 O (3 at 2.00 and 3 at 2.03 Å) and 1 Rh at 2.52 Å [RhO₆ octahedron, angles 85 to 92°]", "Ru": "6 O (3 at 1.94 and 3 at 1.99 Å) and 1 Rh at 2.54 Å [RuO₆ octahedron, angles 85 to 94°]", "O1": "2 Rh at 2.00 and 2.02 Å (78° apart) and 4 Ba (1 at 2.86, 2 at 2.89 and 1 at 2.98 Å)", "O2 and O3": "1 Ru at 1.94 to 1.99 Å, 1 Rh at 2.02 to 2.03 Å (Ru–O–Rh 79 to 179°) and 4 Ba at 2.88 to 3.02 Å"}, "shortest_distances_of_other_pairs_Å": {"Ba–Rh": 3.47, "Ba–Ru": 3.53}, "lowest_mixture_of_other_formulas": [{"formula": "Ba20RhRu11O48", "space_group": "Pm", "share_of_atoms": 0.485, "formation_energy_eV_per_atom": -2.22, "structure_is_by_analogy": true}, {"formula": "Ba9Rh8O24", "space_group": "R-3c", "share_of_atoms": 0.291, "formation_energy_eV_per_atom": -1.952, "structure_is_from": "the Materials Project"}, {"formula": "Ba3Rh14O28", "space_group": "P-1", "share_of_atoms": 0.223, "formation_energy_eV_per_atom": -1.303, "structure_is_from": "the Materials Project"}, {"formula": "Rh", "share_of_atoms": 0.001}], "energy_above_that_mixture_meV_per_atom": -19}, "notes_on_the_results": {"notes": ["A learned potential took the relaxation's first steps, and DFT finished it. Its relaxation looked for no distortion of lower symmetry, except any that an order of spins or orbitals brings. A separate calculation of its harmonic phonons, in the same method, gave an imaginary mode. That may mean that the crystal would distort at 0 K, but in a metal or a magnet it can also be only an error of that calculation. These values are for the structure as given.", "Through its 12 O, Ba1 shares faces with 7 Ba, 4 Rh and 3 Ru, and corners with 9 Ba and 3 Rh. Through its 12 O, Ba2 shares faces with 8 Ba, 3 Rh and 3 Ru, and corners with 6 Ba and 6 Rh. Through its 12 O, Ba3 shares faces with 7 Ba, 6 Rh and 1 Ru, and corners with 9 Ba and 3 Ru. Through its 6 O, Rh1 shares faces with 6 Ba, 1 Rh and 1 Ru, and corners with 6 Ba. Through its 6 O, Rh2 shares faces with 7 Ba and 1 Rh, and corners with 3 Ba and 3 Ru. Through its 6 O, Ru shares faces with 7 Ba and 1 Rh, and corners with 3 Ba and 3 Rh.", "The relaxed crystal is itself among the listed phases, one built by analogy with a form of Ba₃Mn₂RuO₉.", "The magnetic order is undecided, since the lowest states are too close to rank with confidence.", "The Ru ions lie on a symmetry axis and, by a rough count from the net moment, may have their d level partly filled, and no run started from a Jahn–Teller distortion that alternates from ion to ion. So r²SCAN could have missed a gap that needs such a distortion, or an order of the orbitals or charges.", "The band gap is indirect, from the zone-boundary point k = (0, 0, 1.5) to Γ. Both edges of the gap belong to the majority spin. The least direct gap within one spin lies at Γ. Here k is in the reciprocal axes of the conventional cell.", "Without a U, the gap in r²SCAN of a compound with moments on an open d shell can be several times too narrow."]}, "run_times": {"relaxation_and_ground_state": ["The learned potential PET-MAD, first guess at the structure, which DFT may not use (15 atoms): 12 s on 4 vCPUs (AMD EPYC).", "r²SCAN single point, 7 runs (15 atoms): from 18 s (196 k-points, light settings) to 34 s (196 k-points, spin-polarised, light settings) on 4 vCPUs (AMD EPYC), summing to 3.3 min.", "r²SCAN single point, 13 runs (spin-polarised): from 11 s (30 atoms, 98 k-points, light settings) to 51 s (30 atoms, 100 k-points) on 16 vCPUs (AMD EPYC), summing to 5.7 min.", "r²SCAN relaxation, 4 runs: from 16 s (15 atoms, 196 k-points, 7 steps) to 70 s (30 atoms, 48 k-points, spin-polarised, 7 steps) on 16 vCPUs (AMD EPYC), summing to 2.3 min.", "r²SCAN single point, 2 runs (30 atoms, 98 k-points, spin-polarised, light settings): 19 to 83 s each on 16 vCPUs (AMD EPYC).", "r²SCAN single point with band energies, 2 runs (15 atoms, 500 k-points, spin-polarised): 24 s (bands at 18 k-points) and 45 s (bands at 154 k-points) on 16 vCPUs (AMD EPYC).", "Together these used 3.1 vCPU-hours."]}}